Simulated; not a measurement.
{"formula": "SrLaMg2", "space_group": "P4/mmm", "property": "magnetic ground state among collinear orders", "method": {"name": "r²SCAN", "program": "dft", "known_error": "On metals with no moment on V to Ni or in an f shell in our tests, it told rightly whether a magnet has a net moment or is an antiferromagnet in 4 of 7, gave moments to 7 of 18 that have no magnetic order, and made weak magnets' moments several times too large. Its competing phases and elements may have used any of our builds. Put on one zero, their energies agreed within 0.13 meV per atom in nine of ten, but about one magnetic run in fifty ended in another state."}, "notes": ["The moments are spins alone, and a site's is that within a sphere whose radius is about 0.4 of its atom's shortest bond."], "caution": "Some of these results are doubtful; see the notes after them.", "structure": {"cell": {"a": 5.794, "c": 4.056}, "sites": [["Sr", "1a", 0, 0, 0], ["La", "1c", 0.5, 0.5, 0], ["Mg", "2e", 0, 0.5, 0.5]], "relaxed_in": "r²SCAN", "starting_structure": "a calculated one from the Alexandria database"}, "values": {"magnetic_order": "antiferromagnetic", "kind_of_order_is_decided_in_this_method": false, "net_moment_μB_per_formula_unit": 0.0, "site_moments_μB": {"La": [0.24, -0.24]}}, "ground_state": {"method": "r²SCAN", "program": "dft", "energy_above_hull_meV_per_atom": 43}, "notes_on_the_results": {"notes": ["By their coarse meshes of k-points, the list's energies can be several meV off.", "Another structure of this formula, one from Alexandria in space group P4/mmm too but with its atoms arranged differently, lies 7 meV per atom below the crystal.", "The magnetic order is undecided, since the lowest states are too close to rank with confidence. The values are for one of them. Spins are opposed in all of the La–La pairs at 4.06 Å and in all at 5.79 Å. The spins form alternating (111) layers, 2.9 Å apart. Only some starts reach its moments, and DFT often gives such a metal moments that the real one lacks, so this one's may not be real.", "This is the lowest state found from seven collinear starts. The list's distances and energies, per La, are from rougher runs with fewer k-points, on the structure relaxed from parallel spins. With the full k-points, and relaxed only where that promised a gain, this state lies 1.9 meV per La below the state without moments. Relaxing this order promised next to no gain, so its structure is the one to which the parallel start relaxed."]}}